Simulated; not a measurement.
{"material": "amorphous Hf₀.₅Si₀.₅O₁.₄₅N₀.₃₆ on Si", "family": "amorphous insulators on silicon, germanium and other cubic channels", "design": {"channel": "Si", "host": "Hf", "guest": "Si", "share": 0.5, "nitrogen": 0.2}, "what": "band alignment of amorphous Hf₀.₅Si₀.₅O₁.₄₅N₀.₃₆ and Si(001), as the mean of 10 stacks", "method": "A stack is periodic, with two abrupt interfaces on Si(001), and has no native oxide, interlayer, hydrogen or fixed charge. The insulator has just enough extra anions to take the electrons of the faces' cut bonds. The insulator was melted and quenched between the faces by the learned potential PET-MAD, with every mass set to 25 u, under restraints that keep the channel whole, its back bonds free of anions, the anions apart and the film unpolarised. Then r²SCAN relaxed it for up to about eight steps at one k-point, with the channel's inner planes held, and lined up the two sides by the potentials at their atoms. The insulator's edges are medians over 6 cells of the glass alone, which PET-MAD quenched and r²SCAN relaxed. They are from PBE0 with 1/ε∞ of exact exchange, in one snapshot of PET-MAD's zero-point and 300 K vibrations. The channel's edges are HSE06's at r²SCAN's lattice, with the valence edge raised as spin–orbit coupling raises r²SCAN's. The code is our DFT code, but for the channel's lattice and spin–orbit shift and the glass's ε∞, which are VASP's. The optical permittivity is from r²SCAN in VASP.", "check_against_measurements": {"summary": "This method failed its check, against internal photoemission from one group on 12 channels and photoemission from seven groups on silicon. Between channels, a change in the insulator's conduction edge over the channel's valence edge was 0.68 eV off (root mean square), where 0.5 was allowed and predicting no change gives 0.70. A change of insulator was 0.69 eV off for electrons, against 0.64, and 0.87 for holes, against 0.92. Without silica, both were about twice as far off as predicting no change. Against internal photoemission, the conduction edges of insulators other than silica lay 0.5 eV too low on silicon, on average, and 0.5 eV too high on germanium. Barriers for holes were 0.7 eV too high on average, and Al₂O₃'s and HfO₂'s on silicon 0.9 to 2.3 eV too high. Nine of the alloy channels weren't compared, SiGe among them. The channel's gap, which the barrier for electrons subtracts, is unchecked, as are the density, the permittivity and the bonds.", "properties": {}}, "caveats": ["The potential feels no long-range field, and it sets where the ions near the interface end up, and so the interface's dipole. Melting eight pairs again in r²SCAN moved their mean barriers by up to 0.7 eV, and the standard errors leave that out.", "A stack has a gap if r²SCAN gives it over 0.3 eV at its one k-point. The others are averaged in, and the mean is unsound if they are the majority.", "By our own rule, a cell is partly crystallised if its cations' strongest Bragg peak is over half a perfect crystal's. Glassy ones have 0.15 to 0.4 of it, and some lie between.", "The hybrid's gaps of these glasses can miss those of real films by about 2 eV either way. Silica's is 9.9 eV against a measured 8.9 (Afanas'ev and Stesmans, 2000)."], "against_photoemission": "This very pair wasn't compared. In the check's Si₀.₅₇Hf₀.₄₃O₁.₂₆N₀.₄₉ on Si, the insulator's conduction edge over the channel's valence edge is 0.38 eV above one group's measured value, and the barrier for holes is 0.60 eV above one group's measured value. Nitrogen moves the valence edge, and this design may miss by another amount.", "percent_of_stacks_with_a_gap": 80.0, "channel_gap_ev": 1.117, "values": {"electron_barrier_ev": 1.778, "hole_barrier_ev": 2.904, "insulator_gap_ev": 5.799, "density_g_cm3": 5.659, "optical_permittivity": 3.457}, "standard_errors_of_sampling": {"electron_barrier_ev": 0.229, "hole_barrier_ev": 0.24, "insulator_gap_ev": 0.091, "density_g_cm3": 0.078, "optical_permittivity": 0.051}, "standard_deviation_between_stacks_ev": 0.701, "with_the_glass_edges_from": {"r2scan": {"electron_barrier_ev": 1.152, "hole_barrier_ev": 1.81}, "hse06": {"electron_barrier_ev": 1.331, "hole_barrier_ev": 2.427}, "dielectric_dependent_pbe0_at_rest": {"electron_barrier_ev": 1.848, "hole_barrier_ev": 3.049}}, "partly_crystallised_but_counted_with_the_rest": {"stacks": "0 of 10", "cells_of_the_glass": "0 of 6"}, "definitions": "The barrier for holes is the channel's valence edge less the insulator's, and that for electrons is the insulator's conduction edge less the channel's. By our own rule, the glass's valence edge passes over one filled level for every 20 anions, which in oxides usually puts it 0.2 to 0.7 eV under the highest, and with nitrogen can put it further. Its conduction edge passes over up to as many empty levels that are spread over fewer than ten atoms.", "run_times": ["r²SCAN and HSE06 on the channel's crystal in our DFT code (8 atoms): 26 s on 16 vCPUs (Intel Xeon).", "melt, quench and vibrations of the glass with PET-MAD, 6 runs (107 atoms): 2,197 to 2,683 s each on 4 vCPUs (AMD EPYC).", "r²SCAN relaxation of the glass in our DFT code, 6 runs (107 atoms): 166 to 1,080 s each on 16 vCPUs (AMD EPYC, Intel Xeon).", "levels of the glass in our DFT code, once with HSE06 and twice with dielectric-dependent PBE0, 6 runs (107 atoms): 377 to 903 s each on 16 vCPUs (AMD EPYC, Intel Xeon).", "melt and quench of the insulator on the channel with PET-MAD, 10 runs (221 atoms): 871 to 4,599 s each on 16 vCPUs (AMD EPYC).", "r²SCAN relaxation of the stack in our DFT code, 10 runs (221 atoms): 162 to 414 s each on 16 vCPUs (AMD EPYC, Intel Xeon)."]}